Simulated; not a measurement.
{"formula": "Rh2CrGa", "space_group": "P4/mmm", "property": "relaxed structure and formation energy", "method": {"name": "r²SCAN", "program": "dft", "known_error": "On magnetic metals in our tests, it missed measured formation enthalpies by 0.08 eV per atom and volumes by 2% on average. Its competing phases and elements may have used any of our builds. Put on one zero, their energies agreed within 0.13 meV per atom in nine of ten, but about one magnetic run in fifty ended in another state."}, "notes": ["A learned potential took the relaxation's first steps, and DFT finished it. No distortion of lower symmetry was looked for, except any that an order of spins or orbitals brings, so the crystal may be unstable against one.", "The hull is built from a list of measured and predicted phases of these elements, in the same method. Most of those were relaxed by a learned potential and then loosely by DFT, which in a few left the potential's cell as it was.", "In our tests the cohesive energies of 22 transition metals missed by 0.4 eV per atom on average, and a compound carries its elements' errors in proportion.", "The states at the Fermi level are averaged over about 0.1 eV.", "r²SCAN puts the magnetic metals Cr, Fe and Co too low in energy beside many of their compounds, so one that has been made can seem unstable, most of all where that element is among its competing phases. In our tests, the formation energies of CoSb, Co₂P, Zr₂Co, HfCo₂, FeGe, FeSi and Cr₃Si lay about 0.1 to 0.2 eV per atom above measured ones, but those of Pt's alloys with Cr or Fe (CrPt₃, FePt, FePt₃ and Fe₃Pt) lay about as far below.", "r²SCAN can give a metal moments that are too large, or that the real one lacks, and can choose the wrong order."], "values": {"formation_energy_eV_per_atom": -0.482, "energy_above_hull_meV_per_atom": 9, "cohesive_energy_eV_per_atom": 4.78, "band_gap_eV": 0.0, "states_at_fermi_level_per_eV_per_atom": 0.54, "unenhanced_sommerfeld_coefficient_mJ_per_K2_per_mol_of_atoms": 1.28, "density_g_per_cm3": 9.95, "volume_Å3_per_atom": 13.67, "magnetic_order": "antiferromagnetic", "kind_of_order_is_decided_in_this_method": true, "net_moment_μB_per_formula_unit": 0.0, "dimensions_of_bonding": 3, "is_polar": false, "nearest_neighbours_Å": {"Rh–Cr": 2.61, "Rh–Ga": 2.61}, "neighbours": {"Rh": "4 Cr at 2.61 Å, 4 Ga at 2.61 Å and 6 Rh (4 at 2.98 and 2 at 3.07 Å)", "Cr": "8 Rh at 2.61 Å, 4 Ga at 2.98 Å and 2 Cr at 3.07 Å", "Ga": "8 Rh at 2.61 Å, 4 Cr at 2.98 Å and 2 Ga at 3.07 Å"}, "lowest_mixture_of_other_formulas": [{"formula": "CrRh3Ga2", "space_group": "P-3m1", "share_of_atoms": 0.75, "formation_energy_eV_per_atom": -0.589, "structure_is_by_analogy": true}, {"formula": "CrRh", "space_group": "P4/mmm", "share_of_atoms": 0.25, "formation_energy_eV_per_atom": -0.15, "structure_is_by_analogy": true}], "energy_above_that_mixture_meV_per_atom": -4}, "structure": {"cell": {"a": 4.219, "c": 3.071}, "sites": [["Rh", "2e", 0, 0.5, 0.5], ["Cr", "1a", 0, 0, 0], ["Ga", "1c", 0.5, 0.5, 0]], "relaxed_in": "r²SCAN", "before_relaxation": {"source": "a calculated one from the Open Quantum Materials Database", "space_group": "P4/mmm", "cell": {"a": 4.188, "c": 3.184}, "sites": [["Rh", "2e", 0, 0.5, 0.5], ["Cr", "1a", 0, 0, 0], ["Ga", "1c", 0.5, 0.5, 0]]}}, "notes_on_the_results": {"notes": ["The formation energy is relative to fcc Rh, antiferromagnetic bcc Cr and α-Ga.", "The crystal lies 9 meV per atom above another structure of this formula, one from the Materials Project in space group Fm-3m. That structure has a formation energy of −0.492 eV per atom and 13.6 Å³ per atom, and is listed with 4 atoms in its primitive cell. On its own mesh of k-points, that structure's gap is zero in r²SCAN."]}, "run_times": {"relaxation_and_ground_state": ["The learned potential PET-OMat, first guess at the structure, which DFT may not use (4 atoms): 9 s on 4 vCPUs (Intel Xeon).", "r²SCAN single point, 13 runs (spin-polarised): from 8 s (4 atoms, 160 k-points) to 36 s (16 atoms, 196 k-points, light settings) on 4 vCPUs (Intel Xeon), summing to 4.4 min.", "r²SCAN single point, 2 runs (spin-polarised): 11 s (16 atoms, 256 k-points, light settings) and 14 s (8 atoms, 768 k-points) on 16 vCPUs.", "r²SCAN relaxation (4 atoms, 686 k-points, spin-polarised, 5 steps): 16 s on 4 vCPUs (Intel Xeon).", "r²SCAN relaxation, 3 runs (spin-polarised): from 11 s (8 atoms, 360 k-points, 5 steps) to 20 s (4 atoms, 3,630 k-points, 6 steps) on 16 vCPUs, summing to 50 s.", "r²SCAN single point with band energies (8 atoms, 864 k-points, bands at 197 k-points, spin-polarised): 9 s on 16 vCPUs (AMD EPYC).", "Together these used 42 vCPU-minutes."]}}